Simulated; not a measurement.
{"formula": "Ac2BiN", "space_group": "P4/nmm", "property": "Bader charges", "method": {"name": "r²SCAN+rVV10, with Bader's analysis of the density", "program": "our DFT code", "known_error": "In our tests on over 100 crystals, our DFT code's and VASP's mean charges of an element differed by 0.01 e in the median, and by about 0.3 e at most, in perchlorates, where our DFT code's match a calculation with all the electrons."}, "notes": ["Sites are numbered by element in the order of the structure's list, and are given only where an element's atoms differ by 0.05 e or more.", "A Bader charge is not an oxidation state: in a salt it's usually smaller, and in an alloy it also counts how the atoms share the space.", "Our own script averages the atoms' charges, and gives any maximum of the density on a bond between two like atoms of a non-metal or metalloid to those atoms.", "The values leave out spin–orbit coupling.", "The remaining notes are on the crystal's structure and ground state.", "Without spin–orbit coupling, the gap in r²SCAN+rVV10 of a compound of Pb, Bi or Po can be far wider than the real one, as it is in PbTe and Bi₂Te₃.", "With spin–orbit coupling a gap in r²SCAN+rVV10 is usually too narrow, so it needn't be nearer the real one than the gap without."], "values": {"mean_charges_e": {"Ac": 1.83, "Bi": -1.75, "N": -1.91}, "charges_of_unlike_sites_e": {"Ac1": 1.88, "Ac2": 1.79}, "mean_basin_volumes_Å3": {"Ac": 26.7, "Bi": 52.4, "N": 16.6}}, "structure": {"origin_choice": 2, "cell": {"a": 4.979, "c": 9.873}, "sites": [["Ac", "2a", 0.75, 0.25, 0], ["Ac", "2c", 0.25, 0.25, 0.3299], ["Bi", "2c", 0.25, 0.25, 0.7006], ["N", "2c", 0.25, 0.25, 0.0888]], "relaxed_in": "r²SCAN+rVV10", "starting_structure": "a guess, made by putting other elements into another crystal's structure, and relaxing or resizing it with learned potentials"}, "ground_state": {"method": "r²SCAN+rVV10", "program": "our DFT code", "energy_above_hull_meV_per_atom": 0, "magnetic_order": "none"}, "run_times": {"this_property": ["Our DFT code, r²SCAN+rVV10 single point with Bader charges (8 atoms, 192 k-points): 31 s on 4 vCPUs (Intel Xeon)."]}}